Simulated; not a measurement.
{"formula": "C6H6CdCl2N4", "space_group": "P2_1/c", "property": "band gap under pressure", "method": {"name": "r²SCAN+rVV10, from cells of slightly less and more volume with the shape and atoms relaxed, at 0 K", "program": "dft", "known_error": "In our tests of r²SCAN on nine mostly stiff crystals without moments, the gap's dE/d ln V was on average 1.0 eV from the measured one and its dE/dP 7 meV per GPa, though a soft crystal's error per GPa can be many times that."}, "notes": ["Its molecules, chains or layers are only weakly bound to one another, so the modulus, and any slope per GPa, is rough.", "The remaining notes are on the crystal's structure and ground state.", "The gap in r²SCAN+rVV10 is typically 20 to 30% too narrow, by our tests."], "caution": "Some of these results are doubtful; see the notes after them.", "values": {"gap_slope_with_pressure_meV_per_GPa": -32.9, "gap_slope_with_log_volume_eV": 0.61, "least_direct_gap_slope_with_log_volume_eV": 0.62, "hydrostatic_bulk_modulus_GPa": 18.4}, "structure": {"cell": {"a": 14.754, "b": 8.771, "c": 6.994, "beta": 97.07}, "sites": [["Cd", "4e", 0.2347, 0.1466, 0.0898], ["C", "4e", 0.0821, 0.6464, 0.4296], ["C", "4e", 0.0851, 0.6977, 0.9384], ["C", "4e", 0.2136, 0.7068, 0.5813], ["C", "4e", 0.3029, 0.6833, 0.6842], ["C", "4e", 0.4215, 0.5578, 0.8094], ["C", "4e", 0.4413, 0.7095, 0.8376], ["N", "4e", 0.1624, 0.5881, 0.5173], ["N", "4e", 0.1689, 0.6614, 0.0342], ["N", "4e", 0.3353, 0.5427, 0.7152], ["N", "4e", 0.3652, 0.7128, 0.258], ["H", "4e", 0.0274, 0.575, 0.3645], ["H", "4e", 0.0364, 0.6117, 0.8864], ["H", "4e", 0.1914, 0.5528, 0.0592], ["H", "4e", 0.3571, 0.5966, 0.257], ["H", "4e", 0.4631, 0.0405, 0.3508], ["H", "4e", 0.5011, 0.7327, 0.4063], ["Cl", "4e", 0.1301, 0.178, 0.373], ["Cl", "4e", 0.3345, 0.1417, 0.7807]], "relaxed_in": "r²SCAN+rVV10", "starting_structure": "a measured one from the Crystallography Open Database"}, "ground_state": {"method": "r²SCAN+rVV10", "program": "dft", "energy_above_hull_meV_per_atom": 156, "band_gap_eV": 3.46, "magnetic_order": "none"}, "notes_on_the_results": {"notes": ["With 2% less and more volume (steps of 0.02 in ln V), and the shape and atoms relaxed, the pressure changes by +0.40 and −0.34 GPa, which is a bulk modulus of 18.4 GPa. Each 1% of volume changes a by 0.43%, b by 0.14% and c by 0.45%, and the angles too.", "The r²SCAN+rVV10 gap changes by −13 meV when squeezed and by +11 meV when stretched, so dE/d ln V is 0.61 eV and dE/dP is −32.9 meV per GPa.", "The gap stays direct, so the least direct gap has nearly the same slope.", "A slope of under 1 eV in the volume is within the method's error, so even its sign is unsure."]}, "run_times": {"this_property": ["r²SCAN+rVV10 relaxation in a fixed cell, 7 runs (76 atoms, 48 k-points): from 20 s (1 step) to 3.6 min (7 steps) on 16 vCPUs, summing to 9.6 min.", "r²SCAN+rVV10 single point with band energies, 3 runs (76 atoms, 12 k-points): from 20 s (bands at 36 k-points) to 47 s (bands at 37 k-points) on 16 vCPUs, summing to 1.7 min.", "Together these used 3.0 vCPU-hours."]}}